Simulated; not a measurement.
{"formula": "CuMg30MnO32", "space_group": "P4/mmm", "property": "Bader charges", "method": {"name": "r²SCAN+U (U = 1.7 eV on Mn), with Bader's analysis of the density", "program": "our DFT code", "known_error": "In our tests on over 100 crystals, our DFT code's and VASP's mean charges of an element differed by 0.01 e in the median, and by about 0.3 e at most, in perchlorates, where our DFT code's match a calculation with all the electrons."}, "notes": ["Sites are numbered by element in the order of the structure's list, and are given only where an element's atoms differ by 0.05 e or more.", "A Bader charge is not an oxidation state: in a salt it's usually smaller, and in an alloy it also counts how the atoms share the space.", "Our own script averages the atoms' charges, and gives any maximum of the density on a bond between two like atoms of a non-metal or metalloid to those atoms.", "The remaining notes are on the crystal's structure and ground state.", "r²SCAN binds monovalent Cu in oxides too weakly against divalent Cu and the metal, by about 0.1 eV for each Cu atom in our test against measurement. So it makes Cu₂O unstable against CuO and Cu, though the real one is stable.", "r²SCAN+U can choose the wrong magnetic order, or give one to a crystal that really has none."], "caution": "The crystal's structure or ground state is in some doubt; see the notes after the results.", "structure": {"cell": {"a": 8.406, "c": 8.476}, "sites": [["Cu", "1a", 0, 0, 0], ["Mg", "1b", 0, 0, 0.5], ["Mg", "1d", 0.5, 0.5, 0.5], ["Mg", "2e", 0, 0.5, 0.5], ["Mg", "2f", 0, 0.5, 0], ["Mg", "4j", 0.2483, 0.2483, 0], ["Mg", "4k", 0.2499, 0.2499, 0.5], ["Mg", "8s", 0.2478, 0, 0.2511], ["Mg", "8t", 0.2487, 0.5, 0.2512], ["Mn", "1c", 0.5, 0.5, 0], ["O", "2g", 0, 0, 0.2628], ["O", "2h", 0.5, 0.5, 0.2563], ["O", "4i", 0, 0.5, 0.2493], ["O", "4l", 0.2468, 0, 0], ["O", "4m", 0.2521, 0, 0.5], ["O", "4n", 0.2434, 0.5, 0], ["O", "4o", 0.2494, 0.5, 0.5], ["O", "8r", 0.2501, 0.2501, 0.2492]], "relaxed_in": "r²SCAN+U (U = 1.7 eV on Mn)", "starting_structure": "a calculated one from the Materials Project"}, "values": {"mean_charges_e": {"Cu": 1.13, "Mg": 1.74, "Mn": 1.47, "O": -1.72}, "charges_of_unlike_sites_e": {"O1": -1.69, "O2": -1.7, "O3": -1.74, "O4": -1.63, "O5": -1.74, "O6": -1.69, "O7": -1.74, "O8": -1.74}, "mean_basin_volumes_Å3": {"Cu": 8.8, "Mg": 4.5, "Mn": 9.0, "O": 14.0}}, "ground_state": {"method": "r²SCAN+U", "program": "our DFT code", "energy_above_hull_meV_per_atom": 21, "magnetic_order": "ferrimagnetic", "kind_of_order_is_decided_in_this_method": false}, "notes_on_the_results": {"notes": ["The remaining notes are on the crystal's structure and ground state.", "The magnetic order is undecided, since the lowest states are too close to rank with confidence.", "The crystal has moments on Cu, which has no U, and in our tests on such compounds the gap in r²SCAN+U was typically a third of HSE06's."]}, "run_times": {"this_property": ["Our DFT code, r²SCAN+U single point with Bader charges (64 atoms, 150 k-points, spin-polarised): 2.9 min on 16 vCPUs (Intel Xeon)."]}}